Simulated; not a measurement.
{"formula": "Sr2LaTaN4", "space_group": "Pmn2_1", "property": "electronic permittivity and Born charges", "method": {"name": "HSE06 perturbation theory, with the ions held, on the structure from r²SCAN", "program": "dft", "known_error": "In our tests of HSE06 on 19 crystals without moments, the electronic permittivity was typically 2% from the measured one, and at worst 35% too low."}, "notes": ["The indices and the reflectance, at normal incidence, hold well below the gap and above the vibrations, and the polarisability is by Clausius and Mossotti's relation. A single permittivity is a mean over directions, and the single index and the reflectance follow from the mean electronic permittivity. The principal indices are listed lowest first, and the birefringence is their spread.", "Tensors have x along a and y in the plane of a and b, and a Born tensor is that of the atom at its site's listed position, with a row for each direction of the field. An element's sites are numbered in the structure's order.", "The structure's stability wasn't tested in HSE06.", "The values leave out spin–orbit coupling.", "The remaining notes are on the crystal's structure and ground state.", "The gap in r²SCAN is typically 20 to 30% too narrow, by our tests."], "values": {"electronic_permittivity": 4.97, "refractive_index": 2.23, "principal_refractive_indices": [2.156, 2.261, 2.27], "birefringence": 0.114, "reflectance_below_the_gap": 0.145, "electronic_polarisability_Å3_per_formula_unit": 21.2, "electronic_permittivity_tensor": [[5.15, 0, 0], [0, 4.65, 0], [0, 0, 5.11]], "born_charges_e": [{"site": "Sr", "mean": 2.32, "tensor": [[2.05, 0.22, 0.03], [0.05, 2.57, 0.09], [0.15, 0.19, 2.34]]}, {"site": "La", "mean": 3.76, "tensor": [[4.26, 0, 0], [0, 3.06, 0.11], [0, 0.83, 3.98]]}, {"site": "Ta", "mean": 3.23, "tensor": [[3.92, 0, 0], [0, 2.55, 0.14], [0, -0.33, 3.22]]}, {"site": "N1", "mean": -2.77, "tensor": [[-1.76, 0, 0], [0, -3.3, 0.45], [0, 0.9, -3.27]]}, {"site": "N2", "mean": -2.87, "tensor": [[-1.85, 0, 0], [0, -2.31, -0.32], [0, -0.73, -4.46]]}, {"site": "N3", "mean": -2.99, "tensor": [[-4.34, -0.52, -0.3], [-0.48, -2.57, -0.24], [-0.5, -0.3, -2.07]]}]}, "structure": {"cell": {"a": 7.745, "b": 7.073, "c": 5.701}, "sites": [["Sr", "4b", 0.2449, 0.167, 0], ["La", "2a", 0, 0.3609, 0.4941], ["Ta", "2a", 0, 0.6735, 0.9721], ["N", "2a", 0, 0.405, 0.0621], ["N", "2a", 0, 0.6662, 0.6345], ["N", "4b", 0.2183, 0.8053, 0.0495]], "relaxed_in": "r²SCAN", "starting_structure": "a calculated one from the Alexandria database"}, "ground_state": {"method": "r²SCAN", "program": "dft", "energy_above_hull_meV_per_atom": 18, "magnetic_order": "none"}, "run_times": {"this_property": ["HSE06 single point (16 atoms, 3×3×3 k-mesh): 19 s on 16 vCPUs (Intel Xeon).", "HSE06 DFPT permittivity and Born charges with their ground state (16 atoms, 3×3×3 k-mesh, further k-points of its own for the field's response): 75 s on 32 vCPUs (Intel Xeon).", "Together these used 45 vCPU-minutes."]}}